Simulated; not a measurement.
{"formula": "Rb2Ca2BiP", "space_group": "P4mm", "property": "Bader charges", "method": {"name": "r²SCAN+rVV10, with Bader's analysis of the density", "program": "our DFT code", "known_error": "In our tests on over 100 crystals, our DFT code's and VASP's mean charges of an element differed by 0.01 e in the median, and by about 0.3 e at most, in perchlorates, where our DFT code's match a calculation with all the electrons."}, "notes": ["A Bader charge is not an oxidation state: in a salt it's usually smaller, and in an alloy it also counts how the atoms share the space.", "Our own script averages the atoms' charges, and gives any maximum of the density on a bond between two like atoms of a non-metal or metalloid to those atoms.", "The values leave out spin–orbit coupling.", "The remaining notes are on the crystal's structure and ground state.", "Without spin–orbit coupling, the gap in r²SCAN+rVV10 of a compound of Pb, Bi or Po can be far wider than the real one, as it is in PbTe and Bi₂Te₃.", "With spin–orbit coupling a gap in r²SCAN+rVV10 is usually too narrow, so it needn't be nearer the real one than the gap without."], "values": {"mean_charges_e": {"Rb": 0.72, "Ca": 1.36, "Bi": -2.03, "P": -2.13}, "mean_basin_volumes_Å3": {"Rb": 33.9, "Ca": 16.3, "Bi": 66.3, "P": 55.0}}, "structure": {"cell": {"a": 5.204, "c": 8.209}, "sites": [["Rb", "1a", 0, 0, 0], ["Rb", "1b", 0.5, 0.5, 0.2599], ["Ca", "2c", 0.5, 0, 0.6556], ["Bi", "1a", 0, 0, 0.4344], ["P", "1b", 0.5, 0.5, 0.8164]], "relaxed_in": "r²SCAN+rVV10", "starting_structure": "a calculated one from the Open Quantum Materials Database"}, "ground_state": {"method": "r²SCAN+rVV10", "program": "our DFT code", "energy_above_hull_meV_per_atom": 32, "magnetic_order": "none"}, "run_times": {"this_property": ["Our DFT code, r²SCAN+rVV10 single point with Bader charges (6 atoms, 245 k-points): 22 s on 4 vCPUs (Intel Xeon)."]}}